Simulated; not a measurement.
{"formula": "ZrCoP", "space_group": "P6_3/mmc", "property": "band gap", "method": {"name": "HSE06, without phonons or spin–orbit coupling", "program": "dft", "known_error": "In our tests HSE06 closed several narrow gaps, of up to 0.3 eV, and an optical one of 0.75 eV. A zero can also be false where the real crystal has a lower symmetry."}, "notes": ["The remaining notes are on the crystal's structure and ground state.", "r²SCAN puts the magnetic metals Cr, Fe and Co too low in energy beside many of their compounds, so one that has been made can seem unstable, most of all where that element is among its competing phases."], "caution": "The crystal's structure or ground state is in some doubt; see the notes after the results.", "values": {"band_gap_eV": 0.0}, "structure": {"cell": {"a": 3.719, "c": 7.322}, "sites": [["Zr", "2a", 0, 0, 0], ["Co", "2c", "1/3", "2/3", 0.25], ["P", "2d", "1/3", "2/3", 0.75]], "relaxed_in": "r²SCAN", "starting_structure": "a calculated one from the Open Quantum Materials Database"}, "ground_state": {"method": "r²SCAN", "program": "dft", "energy_above_hull_meV_per_atom": 55, "band_gap_eV": 0.0, "magnetic_order": "none"}, "notes_on_the_results": {"notes": ["The remaining notes are on the crystal's structure and ground state.", "The crystal lies 55 meV per atom above another structure of this formula, one from the Materials Project in space group Pnma."]}, "run_times": {"this_property": ["HSE06 single point with band energies (6 atoms, 196 k-points, bands at 6 k-points): 38 s on 16 vCPUs (Intel Xeon)."]}}